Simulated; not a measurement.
{"layers_of": "C", "formula": "C", "series": "Only the coverage changes.", "face": "IrAl(110)", "about": "Part of a network of reactions for the thermal atomic layer deposition of IrAl on itself. The slab was cut from the crystal at rev-vdW-DF2's lattice (a = 3.006 Å), and is 6.5 Å thick, with its lowest 50% of atoms held and Al and Ir outermost. In rev-vdW-DF2 it had the lowest surface energy, by only 1 to 3%, of 8 endings of 5 low-index faces that aren't polar, each in its smallest cell, at chemical potentials midway between those of the film's equilibria with its two neighbouring solids. In rev-vdW-DF2's tests of this slab with Cl, CO and an adatom, a finer k-mesh than the energies' moved an energy of adsorption by up to 0.04 eV (2.2%), a wider cell (where the site was the same) by 0.02 eV (1.0%), and more held layers by 0.08 eV (4.1%), where the percentages are of those energies' mean size.", "method": "Plane-wave PAW DFT in our DFT code. rev-vdW-DF2 made the structures and vibrations, from starts that learned potentials proposed, and r²SCAN+rVV10, optB88-vdW and RPBE are single points on those structures. optB88-vdW is close kin to rev-vdW-DF2, so their agreement shows little. RPBE has no dispersion, so it binds large fragments too weakly, to the slab and to each other. A star marks what is adsorbed. Energies are electronic, with no zero-point energy unless they say so. PET-MAD ran with D3 dispersion. The slab is Al32Ir32, with its lowest 32 atoms held, in a cell of 1.02 nm² by 22.5 Å, with a dipole correction. Its k-mesh is 2×2 shifted for structures and 3×3 for energies, which are extrapolated from a Gaussian smearing of 0.2 eV. Each energy had a search for lower electronic states. rev-vdW-DF2's also tested for a magnet, and the other methods have spin only where it found one. Each layer is the lowest that was found with every copy whole and touching the slab, and with no atom of the slab over about 1.8 Å from its site. It has to repeat with the cell, so an order that doesn't fit is missed. Copies may not come within bonding distance, of about 1.25 single bonds, except by metal, Si or B atoms, or as bare P. Nothing here tests a layer against breaking up, or against a compound of the film.", "known_errors": ["Against 9 binding energies of H, O and small molecules on Ru, Rh and Ir, derived from measurements, the mean absolute error was 0.33 eV (29% of the mean size) in rev-vdW-DF2, 0.49 (43%) in r²SCAN+rVV10, 0.33 (29%) in optB88-vdW and 0.29 (25%) in RPBE. In rev-vdW-DF2, all of them were too strong. RPBE's error is mostly that of NH₃ and two alkanes, which it binds too weakly or not at all. In rev-vdW-DF2, 7 differences between them of over 0.2 eV (0.61 on average) were 25% off, and 100% had the right sign. So rev-vdW-DF2 missed our pass mark (0.2 eV and 25%, with differences under 50% off and 85% right in sign). Trends between faces are barely tested. No measured case had a halogen, a precursor or a large ligand, or was on Mo or a compound.", "Against the 7 densest layers seen in vacuum on Ru and Rh, the mean absolute error was 0.10 of a layer (17% of the mean size) in rev-vdW-DF2, 0.14 (23%) in r²SCAN+rVV10, 0.10 (17%) in optB88-vdW and 0.08 (14%) in RPBE. Ours end where one more molecule binds by under 30 kT, partly at assumed temperatures, and Cl's and Br's were 56% and 31% too dense in rev-vdW-DF2, though slow sticking may limit the measured ones. Against 2 measured falls of binding with coverage on Ru, the mean absolute error was 0.18 eV (41% of the mean size) in rev-vdW-DF2, 0.15 (34%) in r²SCAN+rVV10, 0.18 (40%) in optB88-vdW and 0.07 (16%) in RPBE. So rev-vdW-DF2 met our pass mark (20% in the layers, and 0.2 eV and 50% in the falls). No measured case was of a large ligand, or on Mo or a compound.", "For 42 random fragments and faces, a search twice as long from another seed differed by 0.010 eV a copy on average over 216 counts (4% of their mean change with coverage), and 0.24 at worst, where no atom of the slab had moved by over 0.8 Å. Where one had, it was 0.037 eV a copy on average over 69 counts (11% of their mean change with coverage), and 0.23 at worst.", "In 54 random cases with no spin in the narrower cells, VASP's r²SCAN+rVV10 gave the changes in a copy's mean energy with coverage within 0.011 eV of this program's on average (2.4% of their mean size), and 0.05 eV at worst."], "search": "At each count the learned potential PET-MAD began 64 to 112 relaxations, of ordered and random arrangements and of changes to the lowest. Another learned potential also ranked the lowest, with short anneals. DFT relaxed up to 4 of each count, and a lower one may exist.", "reaction": "CH4(g) → C* + 2 H2(g)", "how_to_read": "A further copy's energy is the mean for those added since the row before. Structures have z from the clean slab's highest atom. Only the last listed copy vibrates, with everything else still, and it needn't be a typical one.", "clean_face_in_rev-vdW-DF2": {"sides_Å": [[10.41, 0.0], [-3.47, 9.82]], "repeats_of_its_smallest_cell": 8, "work_function_eV": 5.22, "highest_atoms_Å": "Al 6.94 6.14 -2.25; Al 1.74 6.14 -2.25; Al 5.21 3.68 -2.25; Al 8.68 1.23 -2.25; Al 0.00 3.68 -2.25; Al 3.47 1.23 -2.25; Al 3.47 8.59 -2.25; Al -1.74 8.59 -2.25; Ir 4.34 6.14 -2.33; Ir -0.87 6.14 -2.33; Ir 2.60 3.68 -2.33; Ir 6.08 1.23 -2.33; Ir 7.81 3.68 -2.33; Ir 0.87 1.23 -2.33; Ir 0.87 8.59 -2.33; Ir 6.08 8.59 -2.33; Al 5.21 7.36 0.00; Al 0.00 7.36 0.00; Al 3.47 4.91 0.00; Al 6.94 2.45 0.00; Al -1.73 4.91 0.00; Al 1.74 2.45 0.00; Al 5.21 0.00 0.00; Al 0.00 0.00 0.00; Ir 6.08 4.91 -0.25; Ir 0.87 4.91 -0.25; Ir 4.34 2.45 -0.24; Ir 7.81 0.00 -0.24; Ir -0.87 2.45 -0.24; Ir 2.60 0.00 -0.24; Ir 2.60 7.36 -0.25; Ir -2.60 7.36 -0.25"}, "layers": [{"copies": 1, "per_nm²": 1.0, "each_further_copy_eV": {"rev-vdW-DF2": 2.34, "r²SCAN+rVV10": 2.4, "optB88-vdW": 2.44, "RPBE": 2.75, "range": "0.41 eV, 17% of their mean size (0.10 eV without RPBE)", "signs": "agree"}, "in_rev-vdW-DF2": {"copies_by_their_bonds": {"C to 3 Al and 2 Ir": 1}, "bonds_to_the_slab_Å": {"C–Al": "2.22 to 2.50", "C–Ir": "1.86"}, "mean_bader_charge_e": -1.19, "work_function_eV": 5.17, "largest_move_of_a_slab_atom_Å": 0.33, "the_last_copy's_wavenumbers_cm-1": "394 443 946", "structure_Å": "C 0.00 3.68 0.32"}}, {"copies": 4, "per_nm²": 3.9, "each_further_copy_eV": {"rev-vdW-DF2": 2.79, "r²SCAN+rVV10": 2.92, "optB88-vdW": 2.85, "RPBE": 3.12, "range": "0.33 eV, 11% of their mean size (0.13 eV without RPBE)", "signs": "agree"}, "mean_of_all_copies_eV": {"rev-vdW-DF2": 2.68, "r²SCAN+rVV10": 2.79, "optB88-vdW": 2.75, "RPBE": 3.03}, "in_rev-vdW-DF2": {"copies_by_their_bonds": {"C to 2 Al and 2 Ir": 2, "C to 1 Al and 2 Ir": 2}, "bonds_to_the_slab_Å": {"C–Al": "1.97 to 2.08", "C–Ir": "1.90 to 1.92"}, "to_the_nearest_other_copy_Å": "3.72", "mean_bader_charge_e": -1.1, "work_function_eV": 5.08, "largest_move_of_a_slab_atom_Å": 0.33, "the_last_copy_is_bonded": "C to 1 Al and 2 Ir", "the_last_copy's_wavenumbers_cm-1": "424 513 647", "structure_Å": "C 6.82 6.22 0.45; C 3.60 8.50 0.45; C 4.06 0.81 0.92; C -0.58 4.10 0.92"}}, {"copies": 5, "per_nm²": 4.9, "each_further_copy_eV": {"rev-vdW-DF2": 3.38, "r²SCAN+rVV10": 3.64, "optB88-vdW": 3.34, "RPBE": 3.72, "range": "0.38 eV, 11% of their mean size (0.30 eV without RPBE)", "signs": "agree"}, "mean_of_all_copies_eV": {"rev-vdW-DF2": 2.82, "r²SCAN+rVV10": 2.96, "optB88-vdW": 2.87, "RPBE": 3.17}, "in_rev-vdW-DF2": {"copies_by_their_bonds": {"C to 1 Al and 2 Ir": 3, "C to 2 Al and 2 Ir": 2}, "bonds_to_the_slab_Å": {"C–Al": "1.94 to 2.18", "C–Ir": "1.87 to 1.94"}, "to_the_nearest_other_copy_Å": "3.48 to 3.97", "mean_bader_charge_e": -1.09, "work_function_eV": 5.23, "largest_move_of_a_slab_atom_Å": 0.67, "the_last_copy_is_bonded": "C to 1 Al and 2 Ir", "the_last_copy's_wavenumbers_cm-1": "434 533 654", "structure_Å": "C 3.39 8.65 0.42; C -0.83 4.27 0.81; C 6.62 6.36 0.60; C -1.05 8.47 1.04; C 5.55 3.08 1.04"}}, {"copies": 6, "per_nm²": 5.9, "each_further_copy_eV": {"rev-vdW-DF2": 3.17, "r²SCAN+rVV10": 3.46, "optB88-vdW": 3.11, "RPBE": 3.5, "range": "0.39 eV, 12% of their mean size (0.35 eV without RPBE)", "signs": "agree"}, "mean_of_all_copies_eV": {"rev-vdW-DF2": 2.88, "r²SCAN+rVV10": 3.04, "optB88-vdW": 2.91, "RPBE": 3.22}, "in_rev-vdW-DF2": {"copies_by_their_bonds": {"C to 1 Al and 2 Ir": 4, "C to 2 Al and 2 Ir": 2}, "bonds_to_the_slab_Å": {"C–Al": "1.93 to 2.03", "C–Ir": "1.91 to 1.95"}, "to_the_nearest_other_copy_Å": "3.47 to 3.52", "mean_bader_charge_e": -1.12, "work_function_eV": 5.34, "largest_move_of_a_slab_atom_Å": 0.69, "the_last_copy_is_bonded": "C to 2 Al and 2 Ir", "the_last_copy's_wavenumbers_cm-1": "417 590 841", "structure_Å": "C 0.87 6.34 0.95; C 8.28 1.93 0.96; C 7.40 5.39 0.93; C 4.49 0.98 0.92; C -1.78 8.62 0.56; C 3.65 8.49 0.61"}}, {"copies": 8, "per_nm²": 7.8, "mean_of_all_copies_eV": {"rev-vdW-DF2": 3.01, "r²SCAN+rVV10": 3.21, "optB88-vdW": 3.03, "RPBE": 3.33}, "in_rev-vdW-DF2": {"copies_by_their_bonds": {"C to 1 Al and 2 Ir": 3, "C to 2 Al and 2 Ir": 2, "C to 2 Ir": 1, "C to 2 Al and 3 Ir": 1, "C to 4 Al and 3 Ir": 1}, "bonds_to_the_slab_Å": {"C–Al": "1.93 to 2.30", "C–Ir": "1.89 to 2.44"}, "to_the_nearest_other_copy_Å": "2.84 to 3.65", "copies_under_a_slab_atom": 2, "mean_bader_charge_e": -1.15, "work_function_eV": 5.47, "largest_move_of_a_slab_atom_Å": 1.31, "the_last_copy_is_bonded": "C to 4 Al and 3 Ir", "the_last_copy's_wavenumbers_cm-1": "306 458 659", "structure_Å": "C 1.14 6.82 1.13; C 6.19 6.16 0.95; C 8.14 0.77 1.72; C 4.12 0.97 0.85; C -1.89 8.54 0.39; C 2.48 3.76 -0.21; C -0.05 3.69 1.47; C 9.62 2.62 -1.05"}}, {"copies": 10, "per_nm²": 9.8, "mean_of_all_copies_eV": {"rev-vdW-DF2": 3.12, "r²SCAN+rVV10": 3.34, "optB88-vdW": 3.12, "RPBE": 3.46}, "in_rev-vdW-DF2": {"copies_by_their_bonds": {"C to 2 Al and 2 Ir": 4, "C to 1 Al and 2 Ir": 3, "C to 2 Al and 3 Ir": 1, "C to 4 Al and 3 Ir": 1, "C to 4 Al and 2 Ir": 1}, "bonds_to_the_slab_Å": {"C–Al": "1.92 to 2.47", "C–Ir": "1.87 to 2.43"}, "to_the_nearest_other_copy_Å": "2.71 to 3.36", "copies_under_a_slab_atom": 3, "mean_bader_charge_e": -1.26, "work_function_eV": 5.21, "largest_move_of_a_slab_atom_Å": 1.52, "the_last_copy_is_bonded": "C to 4 Al and 2 Ir", "the_last_copy's_wavenumbers_cm-1": "491 557 633", "structure_Å": "C 1.45 7.26 1.34; C 6.35 6.15 1.07; C 8.80 0.73 1.31; C 4.22 0.69 0.83; C -1.86 8.43 0.32; C 5.97 2.86 0.92; C 0.90 1.41 -0.21; C 0.86 4.82 -1.02; C 0.22 3.84 1.81; C 9.05 2.74 -0.87"}}], "denser_layers": "With 12 copies DFT's relaxations left no such layer: one of the slab's atoms left its site (6 starts); two copies came within bonding distance (1 start). So the last row is where the search ended, and a real layer may saturate before or after it.", "lower_structures": ["In rev-vdW-DF2, with 8 in the cell, a start in which one of the slab's atoms left its site ended 0.54 eV a cell lower, so that layer is at best metastable.", "In rev-vdW-DF2, with 10 in the cell, a start in which two copies came within bonding distance ended 2.33 eV a cell lower, so that layer is at best metastable."], "whether_the_methods_agree_on_further_copies": {"margin_eV": 0.05, "on_each_member's_sign": {"agree": 4, "disagree": 0}, "on_each_pair's_order": {"agree": 6, "disagree": 0}}, "doubts": ["Some of these results are doubtful; see the notes after them."], "notes_on_the_results": {"doubts": ["With 8, 10 in the cell, atoms of the slab move by up to 1.5 Å, which the listed structures don't show. So those energies include a lifting of atoms or a rebuilding of the face, which wasn't searched for itself. They can lie several eV a cell above the lowest, so no further copy's energy is listed between such a row and the next."]}, "run_times": ["a search for a fragment's layers with the learned potential PET-MAD (80 atoms): 1,752 s on 16 vCPUs (AMD EPYC).", "anneals by molecular dynamics, and relaxations with a learned potential, and not DFT, 7 runs (65 to 76 atoms): 101 to 127 s each on one shared H100.", "relaxations with a learned potential, and not DFT, 7 runs (65 to 76 atoms): 1 to 2 s each on one shared H100.", "rev-vdW-DF2 relaxation of a slab in our DFT code, 33 runs (64 to 76 atoms): 18 to 206 s each on 16 vCPUs (AMD EPYC).", "rev-vdW-DF2 single point on a slab in our DFT code, with a search for lower electronic states, 8 runs (64 to 74 atoms): 18 to 267 s each on 16 vCPUs (AMD EPYC).", "r²SCAN+rVV10 single point on a slab in our DFT code, with a search for lower electronic states, 7 runs (64 to 74 atoms): 67 to 163 s each on 16 vCPUs (AMD EPYC, Intel Xeon).", "optB88-vdW single point on a slab in our DFT code, with a search for lower electronic states, 7 runs (64 to 74 atoms): 24 to 74 s each on 16 vCPUs (AMD EPYC).", "RPBE single point on a slab in our DFT code, with a search for lower electronic states, 7 runs (64 to 74 atoms): 18 to 43 s each on 16 vCPUs (AMD EPYC).", "rev-vdW-DF2 force constants of an adsorbate by finite differences in our DFT code, 6 runs (65 to 74 atoms): 73 to 167 s each on 16 vCPUs (AMD EPYC, Intel Xeon)."]}